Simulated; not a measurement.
{"formula": "BaSm2PtO5", "space_group": "P4/mbm", "property": "point defect", "of": {"defect": "O vacancy", "site": ["O", "2b", 0, 0, 0.5]}, "method": {"name": "DD-RSH-CAM supercell at one k-point, with the atoms held where r²SCAN left them after a search in PBEsol, and corrected for its size", "program": "VASP 6.6.1, with our DFT code for the band gap and the permittivities, and pydefect 0.10.1 for the correction", "known_error": "Seven anion vacancies' levels were 0.2 eV from measured ones on average."}, "notes": ["The remaining notes are on the crystal's structure and ground state.", "Sm is calculated as trivalent, with its 4f electrons held in the core, so their moment and levels are left out. Its PAW file is pslibrary's, regenerated with an added f projector that was set by agreement with VASP.", "Sm's empty 4f level may really lie below the conduction band, and narrow the gap.", "The gap in r²SCAN is usually too narrow, unless a real 4f level lies inside it.", "With spin–orbit coupling a gap in r²SCAN is usually too narrow, so it needn't be nearer the real one than the gap without.", "The ground state's values with spin–orbit coupling are our DFT code's without it, plus the changes that VASP finds in r²SCAN, since our DFT code can't add it with our PAW files that hold 4f electrons in the core."], "caution": "Some of these results are doubtful; see the notes after them.", "values": {"host_band_gap_eV": 4.85, "stable_charges": [2, 0], "further_charges_may_be_stable": true, "transition_levels": [{"charges": "+2/0", "above_valence_band_eV": 2.55, "below_conduction_band_eV": 2.3}]}, "structure": {"cell": {"a": 6.683, "c": 5.915}, "sites": [["Ba", "2a", 0, 0, 0], ["Sm", "4h", 0.1734, 0.6734, 0.5], ["Pt", "2d", 0, 0.5, 0], ["O", "2b", 0, 0, 0.5], ["O", "8k", 0.3603, 0.8603, 0.256]], "relaxed_in": "r²SCAN", "starting_structure": "a measured one from the Crystallography Open Database"}, "ground_state": {"method": "r²SCAN", "program": "our DFT code", "energy_above_hull_meV_per_atom": 0, "magnetic_order_without_4f_moments": "none"}, "notes_on_the_results": {"notes": ["Charges from +2 to 0 were calculated, in a supercell of 72 atoms whose images lie 11.1 Å apart. There, at one mean-value k-point, away from Γ, VASP relaxed eight defect structures with PBEsol, and then, with r²SCAN, the best at each charge that the defect held. A relaxation stops, often at its first step in the second functional, once it is predicted to gain under 4 meV more in the first or 8 meV in the second, and that gain is counted. One that runs out of steps may have up to 50 meV left. The size correction (after Kumagai and Oba) uses a static permittivity of 23 to 24 by axis. Of two sites it is on the one that is lowest at a charge of +2, by 1.75 eV in PBEsol. Its other charges were started only there, and on another site its levels may differ.", "VASP then ran DD-RSH-CAM on three of the defect's structures and on the perfect cell, with the atoms held. Those are the states that were stable in r²SCAN or might become so, and the hybrid hasn't tested any other charge. The valence-band top is the perfect cell's highest level, moved by r²SCAN's step from its k-point to the true top, and the gap of 4.9 eV is DD-RSH-CAM's by our DFT code. These values leave out spin–orbit coupling, which narrows the ground state's gap by 0.14 eV. The 4f electrons of Sm are held in the core, so any band edge, level or trapping that they would bring is left out. DD-RSH-CAM's share of exact exchange falls from 100% at short range to 19% at long range, which is the inverse of the crystal's electronic permittivity, and is half way between at 0.3 Å. Where a band edge is made of d levels whose shell isn't full, DD-RSH-CAM's gap can be far too wide: by 1 to 3 eV in the monoxides from MnO to NiO (Liu et al., 2020, J. Phys.: Condens. Matter 32, 015502). In our tests it is 0.7 eV too wide in TiO₂, whose shell is empty, and in LiCoO₂, whose cobalt has no moment, it is 6.5 eV where HSE06 gives 4.2.", "As the Fermi level rises through the gap, the defect's charge goes from +2 to 0. (+2/0) lies 2.55 eV above the valence-band top and 2.30 eV below the conduction-band bottom. It takes more than one electron at once (negative U), and there the charge +1 lies 0.73 eV higher. No negative state was found to be stable in the gap.", "Counting from the valence-band top, the study from r²SCAN's energies, in HSE06's gap of 3.9 eV, has (+2/0) at 1.76 eV. That puts (+2/0) 2.14 eV below HSE06's conduction-band bottom.", "At a charge of +2, its 4 nearest Sm (at first 2.47 Å away) move about 0.15 Å outwards, its 2 nearest Ba (at first 2.96 Å away) move about 0.1 Å outwards, and its 8 nearest O (at first 2.96 Å away) move about 0.15 Å inwards. At a charge of 0, one O atom nearby moves 2.8 Å, into the empty site (so that the vacancy is then on that atom's site), and then has 4 Sm at 2.43 to 2.53 Å, 2 Ba at 2.89 to 3.10 Å and 4 O at 2.92 to 2.96 Å.", "No run was made at a negative charge, since the search stops where PBEsol shows no level of the defect's own for more electrons, so such a state isn't ruled out.", "At a charge of 0 the vacancy has moved from the site that is named to a neighbouring one, which may be of another kind. Only the nearest neighbours are listed, so longer bonds may be left out.", "The remaining notes are on the crystal's structure and ground state.", "The ground state's band edges weren't searched for again with spin–orbit coupling, so its gap with that may be too wide."]}, "run_times": {"this_property": ["Our DFT code, r²SCAN DFPT permittivity and Born charges with their ground state (18 atoms, 36 k-points, 128-point k-mesh for the field's response in a reduced basis): 2.0 min on 16 vCPUs (AMD EPYC).", "Our DFT code, RPA@r²SCAN dielectric matrix at one q-point with its ground state (18 atoms, 2 k-points, 1,102 empty bands, 150 eV screening cutoff): 18 s on 16 vCPUs (AMD EPYC).", "Our DFT code, DD-RSH-CAM single point (18 atoms, 36 k-points): 58 s on 16 vCPUs (AMD EPYC).", "Our DFT code, DD-RSH-CAM's screened stand-in single point with band energies (18 atoms, 36 k-points, bands at 3 k-points): 97 s on 16 vCPUs (AMD EPYC).", "Our DFT code, r²SCAN single point (18 atoms, 36 k-points): 8 s on 4 vCPUs (AMD EPYC).", "Our DFT code, HSE06 single point with band energies (18 atoms, 36 k-points, bands at 3 k-points): 2.1 min on 16 vCPUs (AMD EPYC).", "Our DFT code, r²SCAN single point with band energies (18 atoms, 5×5×5 k-mesh, bands at 4 k-points): 15 s on 4 vCPUs (AMD EPYC).", "Our DFT code, r²SCAN DFPT Γ-point phonons, permittivity and Born charges with their ground state (18 atoms, 36 k-points, 128-point k-mesh for the field's response in a reduced basis): 4.1 min on 16 vCPUs (AMD EPYC).", "pydefect, finite-size charge corrections, 10 runs: 2 to 3 s each on 4 vCPUs, summing to 21 s.", "Its runs, timed or not, include those on the perfect crystal, and the semilocal search for the defect's structures."]}}